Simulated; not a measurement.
{"formula": "AgMgVO4", "space_group": "Pnma", "property": "point defect", "of": {"defect": "Ag vacancy"}, "method": {"name": "r²SCAN supercell at one k-point, searched from several starting structures in PBEsol, corrected for its size, and set against HSE06's band edges", "program": "VASP 6.6.1, with our DFT code for the band edges and the permittivity, and pydefect 0.10.1 for the correction", "known_error": "This sort of defect wasn't checked systematically, but donors' levels deeper than 0.1 eV were 0.4 eV from measured ones on average, and anion vacancies' 0.6 eV, and localised holes were up to 0.8 eV too deep; formation energies were 0.5 eV off for Schottky and Frenkel pairs, nearly all in halides, and a like calculation of neutral oxygen vacancies was 0.8 eV off."}, "notes": ["Charges from +1 to −1 were calculated, in a supercell of 112 atoms whose images lie 11.6 Å apart. There, at one mean-value k-point, away from Γ, VASP relaxed eight defect structures with PBEsol, and then, with r²SCAN, the best at each charge that the defect held. A relaxation stops, often at its first step in the second functional, once it is predicted to gain under 4 meV more in the first or 8 meV in the second, and that gain is counted. One that runs out of steps may have up to 50 meV left. The size correction (after Kumagai and Oba) uses a static permittivity of 13 to 30 by axis.", "Only the nearest neighbours are listed, so longer bonds may be left out. In such a compound of V, HSE06's gap may be too wide as well as too narrow, and the levels' depths err with it. The edges' error also passes into the formation energies of charged states, and of those with a shallow or localised carrier.", "The remaining notes are on the crystal's structure and ground state.", "r²SCAN puts Cu's and Ag's filled d levels too high, so such a compound's gap is typically 0.8 to 1.5 eV too narrow, and can close."], "caution": "Some of these results are doubtful; see the notes after them.", "structure": {"cell": {"a": 9.408, "b": 6.705, "c": 5.315}, "sites": [["Ag", "4c", 0.1507, 0.25, 0.4973], ["Mg", "4a", 0, 0, 0], ["V", "4c", 0.3218, 0.25, 0.023], ["O", "4c", 0.1348, 0.25, 0.0584], ["O", "4c", 0.3841, 0.25, 0.7141], ["O", "8d", 0.1144, 0.5516, 0.6833]], "relaxed_in": "r²SCAN", "starting_structure": "a calculated one from the Materials Project"}, "values": {"host_band_gap_eV": 3.82, "stable_charges": [0, -1], "further_charges_may_be_stable": true, "transition_levels": [{"charges": "0/-1", "above_valence_band_eV": 0.64, "below_conduction_band_eV": 3.17, "kind": "hole localised at the defect"}], "formation_energy_with_fermi_level_at_valence_band_top_eV": {"+1": 1.91, "0": 1.17, "-1": 1.81}, "formation_energy_with_fermi_level_in_mid_gap_eV": -0.09, "growth_for_these_energies": {"chemical_potentials_from_elements_at_0_K_eV": {"Ag": 0.0}, "in_equilibrium_with": ["the phases into which the crystal would decompose, in its place", "elemental Ag", "solid Ag₃VO₄ from the Materials Project", "solid Mg₃V₂O₈ from the Materials Project", "solid Mg₂V₂O₇ from the Materials Project"]}, "unpaired_electrons": {"0": 1, "-1": 0}, "capture_of_a_carrier": {"charge_before": 0, "captures": "electron", "zero_phonon_line_eV": 3.17, "relaxation_energy_eV": 0.86, "mean_phonon_energy_meV": 59, "huang_rhys_factor": 14.5, "classical_barrier_to_nonradiative_capture_eV": 1.57, "emission_peak_if_radiative_eV": 2.32, "emission_width_at_300_K_eV": 0.59}}, "ground_state": {"method": "r²SCAN", "program": "our DFT code", "energy_above_hull_meV_per_atom": 11, "magnetic_order": "none"}, "notes_on_the_results": {"notes": ["Aligned by the mean electrostatic potential, HSE06's valence-band top lies 0.80 eV below r²SCAN's, and its conduction-band bottom 0.44 eV above r²SCAN's, whose gap is 2.58 eV with the supercell's settings. Unless it is said below, a deep level stays put while those edges move, so its depth changes by that edge's shift.", "At the level (0/−1) the hole is localised on a single Ag (one with 4 O neighbours). Its energy is taken from the orbital that it empties, in the distorted cell with that orbital filled, since r²SCAN would spread it out, and moves with the valence-band top from r²SCAN to HSE06. It isn't known whether the defect can turn positive, since no starting structure put a second hole into the first one's distortion.", "At a charge of −1, its 4 nearest O (at first 2.28 to 2.48 Å away) move by under 0.05 Å on average. At a charge of 0 the defect has the localised hole. 58% of its orbital is on one Ag. The Ag's 4 bonds to O, of 2.27 to 2.49 Å, change by between −0.16 and +0.21 Å. The Ag moves 0.33 Å relative to those neighbours.", "At a charge of +1 it or the atoms near it can rearrange, but the best such structure that was found misses being stable by 0.73 eV where it comes nearest: one O atom nearby moves 1.1 Å, and then has 1 O at 1.50 Å, while one other O atom moves 0.6 Å.", "By these energies the crystal can't form from O₂ at 1000 K and 1 bar (−1.10 eV for O), so, of the growths that its competing phases allow, the one that needs the least of that gas is taken, whether or not it is the best. These energies put the crystal 11 meV per atom above its competing phases of other formulas, which is within the functional's error, so it is taken as level with them, which narrows the chemical potentials' range or fixes them.", "At a charge of 0 the defect can capture an electron from the conduction-band bottom, which frees 3.17 eV. The atoms then move, by 4.0 amu^½ Å in mass-weighted distance, and give 0.86 eV to phonons, so the emission peaks at 2.32 eV. Of that relaxation, 0.29 eV is the correction for the cell's size, mostly for the ions' polarisation beyond it. The motion and its forces are only those within the cell. By the forces that set off that motion, the phonons' mean energy is 59 meV, and so the Huang–Rhys factor is 15. That makes the band 0.53 eV wide at half its height in the cold, and 0.59 eV at 300 K. The two states' parabolas cross 1.6 eV up, which is the classical barrier to capture without light. Any error in HSE06's gap passes into these energies. Stiff modes rule the phonons' mean energy, so the Huang–Rhys factor is a lower bound. The electron is taken from its band's edge, though by this method it first traps itself in this crystal, by 0.63 eV, which would lower the zero-phonon line by as much. In our tests in GaN, this method's emission peaks were 0.15 to 0.9 eV too low.", "By this method a hole also traps itself in the perfect crystal, by 0.46 eV, so no more than the rest of its depth binds it to the defect.", "With the Fermi level less than 2.00 eV below the conduction-band bottom its energy is below zero, so it would form until it had pushed the Fermi level back."]}, "run_times": {"this_property": ["Our DFT code, r²SCAN single point (28 atoms, 36 k-points): 16 s on 4 vCPUs (AMD EPYC).", "Our DFT code, HSE06 single point with band energies (28 atoms, 32 k-points, bands at 3 k-points): 2.3 min on 16 vCPUs (AMD EPYC).", "Our DFT code, r²SCAN single point with band energies (28 atoms, 64 k-points, bands at 4 k-points): 22 s on 4 vCPUs (AMD EPYC).", "Our DFT code, r²SCAN DFPT Γ-point phonons, permittivity and Born charges with their ground state (28 atoms, 48 k-points, further k-points of its own for the field's response): 2.2 min on 16 vCPUs (AMD EPYC).", "pydefect, finite-size charge corrections, 11 runs: 2 to 5 s each on 4 vCPUs (AMD EPYC), summing to 37 s.", "Its runs, timed or not, include those on the perfect crystal, and any on an element, but not those behind its hull of competing phases."]}}